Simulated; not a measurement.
{"formula": "C14H13NO6", "space_group": "P-1", "property": "spin–orbit splittings at the band edges", "method": {"name": "r²SCAN with spin–orbit coupling", "program": "dft", "known_error": "In our tests on 11 semiconductors with no atom heavier than tellurium, r²SCAN's split-off energies were typically 5% under the measured ones (in Carrier and Wei, arXiv:cond-mat/0403409), while its gaps are usually too narrow, and its spin splittings have had only one test against measurement (Sakano et al., arXiv:1205.3005)."}, "notes": ["The bands, and so the gap, were made self-consistent with spin–orbit coupling, with no atom moved.", "The crystal has an inversion, which with time reversal keeps every level twofold, so no band's spins are split.", "Coordinates of k are in the reciprocal axes of the conventional cell."], "caution": "The crystal's structure or ground state is in some doubt; see the notes after the results.", "values": {"r²SCAN_gap_without_the_coupling_eV": 1.66, "r²SCAN_gap_with_the_coupling_eV": 1.66, "valence_top_at": "near k = (0.17, 0.38, 0.17)", "conduction_bottom_at": "near k = (0.49, −0.52, 0.44)", "valence_spin_splitting_meV": 0, "valence_spin_splitting_coefficient_α_eV_Å": 0, "conduction_spin_splitting_meV": 0, "conduction_spin_splitting_coefficient_α_eV_Å": 0}, "structure": {"cell": {"a": 6.798, "b": 8.799, "c": 11.302, "alpha": 103.24, "beta": 97.38, "gamma": 110.53}, "sites": [["C", "2i", -0.0068, 0.357, 0.3301], ["C", "2i", 0.0629, 0.5152, 0.3116], ["C", "2i", 0.1477, 0.5993, 0.894], ["C", "2i", 0.1489, 0.783, 0.7682], ["C", "2i", 0.22, 0.7607, 0.8816], ["C", "2i", 0.2302, 0.959, 0.7569], ["C", "2i", 0.2249, 0.1294, 0.6264], ["C", "2i", 0.247, 0.9554, 0.2578], ["C", "2i", 0.2532, 0.1527, 0.1285], ["C", "2i", 0.3188, 0.3137, 0.1134], ["C", "2i", 0.3229, 0.1285, 0.242], ["C", "2i", 0.458, 0.4536, 0.2134], ["C", "2i", 0.465, 0.2697, 0.3416], ["C", "2i", 0.4712, 0.568, 0.6738], ["H", "2i", 0.0493, 0.3425, 0.419], ["H", "2i", 0.0461, 0.659, 0.1905], ["H", "2i", 0.1764, 0.6301, 0.3819], ["H", "2i", 0.1677, 0.2109, 0.6882], ["H", "2i", 0.1574, 0.1097, 0.5291], ["H", "2i", 0.2, 0.5702, 0.9774], ["H", "2i", 0.1489, 0.0425, 0.0516], ["H", "2i", 0.1386, 0.2445, 0.947], ["H", "2i", 0.3321, 0.8667, 0.9587], ["H", "2i", 0.4003, 0.1815, 0.6456], ["H", "2i", 0.3666, 0.4598, 0.5953], ["H", "2i", 0.4805, 0.1265, 0.4394], ["H", "2i", 0.507, 0.5782, 0.1993], ["O", "2i", 0.1061, 0.8336, 0.1682], ["O", "2i", 0.1487, 0.9635, 0.6448], ["O", "2i", 0.2526, 0.3456, 0.0072], ["O", "2i", 0.3552, 0.0819, 0.8406], ["O", "2i", 0.3227, 0.9361, 0.3585], ["O", "2i", 0.4556, 0.7476, 0.549], ["N", "2i", -0.0086, 0.5326, 0.2013]], "relaxed_in": "r²SCAN+rVV10", "starting_structure": "a measured one from the Crystallography Open Database"}, "ground_state": {"method": "r²SCAN+rVV10", "program": "dft", "energy_above_hull_meV_per_atom": 211, "magnetic_order": "none"}, "notes_on_the_results": {"notes": ["Without the coupling, neither edge is a threefold level that lies clear of the other bands, so no split-off energy is given.", "The remaining notes are on the crystal's structure and ground state.", "Its volume ends 10% smaller than in the measured structure from which it began. The calculation leaves out thermal and zero-point expansion.", "In our tests on crystals of molecules, so narrow a gap in r²SCAN+rVV10 was typically 25 to 40% narrower than HSE06's, which may itself be too narrow."]}, "run_times": {"this_property": ["r²SCAN single point, 2 runs (68 atoms): 7 s (18 k-points) and 19 s (72 k-points) on 16 vCPUs (AMD EPYC).", "r²SCAN single point with band energies, 2 runs (68 atoms, 18 k-points): 18 s (bands at 52 k-points) and 25 s (bands at 85 k-points) on 16 vCPUs.", "r²SCAN+SOC single point with band energies (68 atoms, 18 k-points, with a search for the band edges over many further k-points): 21 s on 16 vCPUs (AMD EPYC).", "Together these used 24 vCPU-minutes."]}}